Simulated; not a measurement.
{"formula": "Ca3Rh4Al12", "space_group": "P6_3/mmc", "property": "surface energy and work function", "of": {"face": "(1 0 -1 1)", "terminations": ["Al, with Al at 0.43 Å and 2 Ca at 0.67 Å beneath it as cut", "4 Al, with 2 Al at 0.40 Å beneath it as cut"]}, "method": {"name": "r²SCAN on a slab", "program": "dft", "known_error": "In our r²SCAN tests, work functions were 0.2 eV too low on average and up to 0.7 (37 faces of 16 crystals), and five elements' mean surface energies within 21% of measurement; compounds' are untested."}, "notes": ["The surface stress is rough: in our test on one face of a metal, it went from 0.8 to 1.9 N/m with the mesh and the thickness.", "The cut breaks 18.6 Ca–Al (2.96 to 3.21 Å), 13.9 Al–Al (2.72 to 3.24 Å), 13.0 Rh–Al (2.38 to 2.69 Å), 5.6 Ca–Rh (3.35 Å) and 1.9 Ca–Ca (3.69 Å) bonds per nm², for the two new faces together.", "The slab's two sides differ, so its energy and stress are their means, and any pair of numbers is in the order of the terminations.", "The slab is bare and stoichiometric. A learned potential (PET-OMat) chose its cut and starting positions, from which r²SCAN relaxed it, with its middle held. A reconstruction may have been missed, and no other thickness was tried."], "values": {"mean_surface_energy_J_per_m2": 1.49, "work_function_eV": [3.34, 4.03], "mean_tensile_surface_stress_averaged_over_directions_N_per_m": 1.8, "outer_atoms_move_out_from_slab_middle_A": [{"Al": -0.1}, {"Al": {"least": -0.19, "greatest": 0.07}}]}, "structure": {"cell": {"a": 8.819, "c": 9.505}, "sites": [["Ca", "6h", 0.1938, 0.3876, 0.25], ["Rh", "2a", 0, 0, 0], ["Rh", "6g", 0.5, 0, 0], ["Al", "2b", 0, 0, 0.25], ["Al", "4f", "1/3", "2/3", -0.0023], ["Al", "6h", 0.5612, 0.1224, 0.25], ["Al", "12k", 0.1619, 0.3238, 0.5793]], "relaxed_in": "r²SCAN", "starting_structure": "a measured one from the Crystallography Open Database", "slab": {"atoms": 76, "thickness_A": 11.9, "surface_cell": {"a": 8.82, "b": 12.97, "gamma": 70.1}}}, "ground_state": {"method": "r²SCAN", "program": "dft", "energy_above_hull_meV_per_atom": 0, "magnetic_order": "none"}, "notes_on_the_results": {"notes": ["Another cut of this face gives 1.51 J/m², as the mean of its two sides."]}, "run_times": {"this_property": ["The learned potential PET-OMat, first guess at the structure, which DFT may not use (38 atoms): 9 s on 4 vCPUs (AMD EPYC).", "The learned potential PET-OMat, screening and relaxations of candidate slabs, 4 runs: from 82 s (at most 112 atoms, 1 face) to 5.1 min (at most 200 atoms, 9 faces) on 16 vCPUs (AMD EPYC), summing to 9.8 min.", "r²SCAN relaxation in a fixed cell, 5 runs (76 atoms, cell with vacuum, 5 steps): from 72 s (20 k-points) to 2.0 min (15 k-points) on 16 vCPUs, summing to 8.5 min.", "r²SCAN single point, 8 runs: from 21 s (38 atoms, 7×7×7 k-mesh) to 2.6 min (76 atoms, 49 k-points, cell with vacuum) on 16 vCPUs (AMD EPYC), summing to 11 min.", "Together these used 7.8 vCPU-hours.", "These runs were for 5 cuts of its faces together."]}}